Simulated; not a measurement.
{"subject": "Diffusion of Sn along the coincidence interface of Rh(111) with β-Si3N4(0001)", "series": ["Solutes and the host's own atoms diffusing along the coincidence interface of Rh(111) with β-Si3N4(0001), in which the moving element changes", "Diffusion of Sn along interfaces of Rh (fcc), in which the liner or cap changes"], "method": "Plane-wave PAW r²SCAN, at a cutoff of 510 eV, with no spin–orbit coupling, zero-point energy, tunnelling or entropy. The periodic cell has 293 sites and one defect, 13.4 Å from its images. Its size is fixed, as are the atoms at its second interface, 10.7 Å away through the Rh and 12.0 Å on the other side. The perfect crystal's cell has 108 sites, and meshes that are about as dense. A learned potential proposed the defect's forms and the hops between them, some of several atoms at once, from 4.4 Å into the Rh, where heights are negative, to 1.0 Å beyond the interface. The guest wasn't tried on the sites of the Si3N4 or inside that, where it may lie lower. An optimiser of ours then relaxed on r²SCAN's forces the forms that might be lowest, and the forms and saddles of the lowest routes, aiming at 0.03 eV/Å, on 2 k-points and with a Gaussian smearing of 0.25 eV. Those runs had no spin. It passed by those of the host's hops that the potential, corrected by the case's DFT results, put about 0.3 eV or more under their route's top. Hops in which atoms pass from site to site in a ring round the cell were left out. Each relaxed hop was traced from end to end, in steps that move no atom by more than about 1 Å, so a short one may have no points but its ends and its top. No frequencies were calculated. Each energy is a single point on 19 k-points, with a search for lower electronic states, extrapolated from a smearing of 0.15 eV. There the program solves a few k-points and interpolates to the rest, and the search's trials take a coarser mesh. The other methods are such single points on r²SCAN's deciding structures, on 19 k-points, scaled to their own volume of Rh: PBEsol (480 eV, lengths × 0.9943) and RPBE (480 eV, lengths × 1.0142). Lengths, charges and moments are r²SCAN's. A route is a chain of hops that carries Sn on without end, at least partly along the named direction, and its migration barrier is its highest point over that defect's lowest form. A guest and its vacancy or extra atom travel together, within about half the cell's width, so routes on which they part are left out. Each activation energy counts from the lowest state in its own cell, so where the interface binds the mover it can have a higher one than the crystal and still carry more. An activation energy adds the cost of forming that defect from the lowest state of Sn in the same cell, with the host's atoms taken from or given to the perfect crystal.", "known_errors": "In random cases without a gap, a second search, twice as hard and on another potential, changed the easiest direction's value by 0.03 eV on average (2% of the mean value), and by over 0.1 eV in 4 of 32, and the other direction's by 0.02 eV on average (1% of the mean value), and by over 0.1 eV in 3 of 32. In tests, mostly of metals' grain boundaries, a new search in a cell of about twice the area changed the easiest direction's value by 0.15 eV on average (8% of the mean value), and by over 0.1 eV in 7 of 12, and the other direction's by 0.13 eV on average (6% of the mean value), and by over 0.1 eV in 3 of 11. One ordered boundary or interface at 0 K isn't a real one, which is more disordered and has many routes.", "lab_check": "This sort missed its lab check, of activation energies along wires' interfaces. Differences between liners or caps were off by 0.39 eV, or 128% of their measured size. Real liners and caps are often amorphous, and ours are crystals.", "clean_interface": {"method": "r²SCAN", "surface_cells_of_wire_and_partner": [25, 3], "angle_between_their_shortest_lattice_vectors_deg": 30.0, "wire_strain_percent": 0, "partner_principal_strains_percent": [2.0, 2.0], "wire_thickness_A": 10.7, "partner_thickness_A": 12.0, "wire_atoms_in_a_full_layer": 25, "wire_atoms_added_at_the_interface": 0, "wires_outer_layers": [{"atoms": 25, "spacing_from_the_partners_first_layer_A": 1.95}], "pairs_across_the_interface": {"Rh-N": {"shortest_A": 2.08, "within_2.56_A": {"pairs_per_nm2": 11.5, "mean_A": 2.2}}, "Rh-Si": {"shortest_A": 2.26, "within_3.04_A": {"pairs_per_nm2": 19.2, "mean_A": 2.67}}}, "work_of_separation_J_m2": 2.5, "work_of_parting_one_layer_within_the_wire_J_m2": 3.88, "found_by": "learned potentials' searches over translations and the number of the wire's atoms, with the lowest forms relaxed in r²SCAN. The orientation and termination were chosen, and the interface was kept sharp."}, "in_the_perfect_crystal": [{"defect": "Sn on a site", "searched": {"PET-MAD": {"starts": 5, "forms": 1}, "r²SCAN": {"forms": 1}}, "forms": [{"form": "A", "Sn": {"neighbours_A": {"Rh": [2.73, 2.73, 2.73, 2.73, 2.73, 2.73, 2.73, 2.73, 2.73, 2.73, 2.73, 2.73]}, "next_atom_beyond_those_A": 3.8, "Voronoi_volume_A3": 14.4, "from_the_nearest_Rh_site_A": 0.0, "Bader_charge_e": 0.91}, "over_the_lowest_form_eV": {"r²SCAN": 0.0}}], "lowest_form_over_the_lowest_state_of_Sn_here_eV": {"r²SCAN": 0.0, "PBEsol": 0.0, "RPBE": 0.0}}, {"defect": "Sn in place of Rh, with one Rh vacancy", "searched": {"PET-MAD": {"starts": 20, "forms": 4, "paths": 9}, "r²SCAN": {"forms": 2, "paths": 2, "further_tops_looked_at": 1}}, "forms": [{"form": "A", "Sn": {"neighbours_A": {"Rh": [2.67, 2.67, 2.67, 2.67, 2.73, 2.73, 2.79, 2.79, 2.79, 2.79, 2.84]}, "next_atom_beyond_those_A": 3.66, "Voronoi_volume_A3": 15.8, "from_the_nearest_Rh_site_A": 0.15, "Bader_charge_e": 0.87}, "emptiest_Rh_site_before_it_was_emptied": {"neighbours_A": {"Rh": [2.69, 2.69, 2.69, 2.69, 2.69, 2.69, 2.69, 2.69, 2.69, 2.69, 2.69, 2.69]}, "next_atom_beyond_those_A": 3.8, "Voronoi_volume_A3": 13.7}, "nearest_atom_to_that_site_now_A": 2.54, "Sn_to_that_A": 2.54, "over_the_lowest_form_eV": {"r²SCAN": 0.0}}, {"form": "B", "Sn": {"neighbours_A": {"Rh": [2.72, 2.72, 2.72, 2.73, 2.73, 2.73, 2.74, 2.74, 2.74, 2.74, 2.75, 2.75]}, "next_atom_beyond_those_A": 3.79, "Voronoi_volume_A3": 14.5, "from_the_nearest_Rh_site_A": 0.01, "Bader_charge_e": 0.9}, "emptiest_Rh_site_before_it_was_emptied": {"neighbours_A": {"Rh": [2.69, 2.69, 2.69, 2.69, 2.69, 2.69, 2.69, 2.69, 2.69, 2.69, 2.69, 2.69]}, "next_atom_beyond_those_A": 3.8, "Voronoi_volume_A3": 13.7}, "nearest_atom_to_that_site_now_A": 2.61, "Sn_to_that_A": 4.64, "over_the_lowest_form_eV": {"r²SCAN": 0.31}}], "lowest_form_over_the_lowest_state_of_Sn_here_eV": {"r²SCAN": 1.5, "PBEsol": 1.69, "RPBE": 1.39}, "main_hops": [{"hop": 1, "between_forms": ["A", "A"], "atoms_that_move_A": [["Sn", 2.4]], "Sn_at_the_top": {"neighbours_A": {"Rh": [2.49, 2.49, 2.49, 2.49]}, "next_atom_beyond_those_A": 2.97, "Voronoi_volume_A3": 17.8, "Bader_charge_e": 0.93}, "top_over_its_two_ends_eV": {"r²SCAN": [0.87, 0.87]}, "top_over_the_lowest_form_eV": {"r²SCAN": 0.87}}, {"hop": 2, "between_forms": ["A", "B"], "atoms_that_move_A": [["Rh", 2.58]], "Rh_at_the_top": {"neighbours_A": {"Rh": [2.45, 2.46, 2.47, 2.48, 2.87, 2.9, 2.93, 2.94]}, "next_atom_beyond_those_A": 3.42, "Voronoi_volume_A3": 17.2, "Bader_charge_e": 0.06}, "top_over_its_two_ends_eV": {"r²SCAN": [1.92, 1.62]}, "top_over_the_lowest_form_eV": {"r²SCAN": 1.92}}], "lowest_route_in_any_direction": {"hops_in_a_repeat": 7, "repeat_A": 2.69, "highest_hop": 2, "migration_barrier_eV": {"r²SCAN": 1.92, "PBEsol": 2.06, "RPBE": 1.77}}}, {"defect": "Sn as an interstitial, or on a site beside an interstitial Rh atom", "not_calculated": "The learned potential put this defect's forms, and any routes that it found, over 1 eV above another's."}], "at_the_interface": [{"defect": "Sn on a site", "searched": {"PET-MAD": {"starts": 34, "forms": 19}, "r²SCAN": {"forms": 3}}, "forms": [{"form": "A", "Sn": {"height_A": -1.0, "neighbours_A": {"Rh": [2.56, 2.56, 2.57, 2.73, 2.73, 2.73, 2.81, 2.81, 2.81], "N": [3.19, 3.19, 3.2, 3.21]}, "next_atom_beyond_those_A": 3.72, "Voronoi_volume_A3": 15.8, "from_the_nearest_Rh_site_A": 0.05, "Bader_charge_e": 0.9}, "over_the_lowest_form_eV": {"r²SCAN": 0.0}}, {"form": "B", "Sn": {"height_A": -0.78, "neighbours_A": {"N": [2.14]}, "next_atom_beyond_those_A": 2.67, "Voronoi_volume_A3": 15.4, "from_the_nearest_Rh_site_A": 0.14, "Bader_charge_e": 1.09}, "over_the_lowest_form_eV": {"r²SCAN": 0.04}}], "lowest_form_over_the_lowest_state_of_Sn_here_eV": {"r²SCAN": 0.0, "PBEsol": 0.0, "RPBE": 0.0}}, {"defect": "Sn in place of Rh, with one Rh vacancy", "searched": {"PET-MAD": {"starts": 292, "forms": 264, "paths": 400}, "r²SCAN": {"forms": 37, "paths": 28, "further_tops_looked_at": 8}}, "forms": [{"form": "A", "Sn": {"height_A": -0.92, "neighbours_A": {"Rh": [2.6, 2.62, 2.65, 2.65, 2.65, 2.8, 2.92, 3.11], "N": [2.92, 3.15, 3.17]}, "next_atom_beyond_those_A": 3.39, "Voronoi_volume_A3": 17.4, "from_the_nearest_Rh_site_A": 0.38, "Bader_charge_e": 0.9}, "emptiest_Rh_site_before_it_was_emptied": {"height_A": -0.85, "neighbours_A": {"N": [2.32, 2.78], "Si": [2.41, 2.8], "Rh": [2.55, 2.63, 2.66, 2.68, 2.71, 2.77, 2.85, 2.88, 2.94]}, "next_atom_beyond_those_A": 3.52, "Voronoi_volume_A3": 13.5}, "nearest_atom_to_that_site_now_A": 2.19, "Sn_to_that_A": 2.19, "over_the_lowest_form_eV": {"r²SCAN": 0.0}}, {"form": "B", "Sn": {"height_A": -0.87, "neighbours_A": {"N": [2.17]}, "next_atom_beyond_those_A": 2.65, "Voronoi_volume_A3": 16.1, "from_the_nearest_Rh_site_A": 0.05, "Bader_charge_e": 1.05}, "emptiest_Rh_site_before_it_was_emptied": {"height_A": -3.18, "neighbours_A": {"Rh": [2.66, 2.66, 2.68, 2.69, 2.69, 2.69, 2.71, 2.72, 2.72, 2.72, 2.73, 2.75]}, "next_atom_beyond_those_A": 3.67, "Voronoi_volume_A3": 14.0}, "nearest_atom_to_that_site_now_A": 2.59, "Sn_to_that_A": 2.8, "over_the_lowest_form_eV": {"r²SCAN": 1.23}}, {"form": "C", "Sn": {"height_A": -2.95, "neighbours_A": {"Rh": [2.66, 2.68, 2.68, 2.7, 2.73, 2.75, 2.77, 2.82, 2.89, 2.9, 2.93]}, "next_atom_beyond_those_A": 3.48, "Voronoi_volume_A3": 16.2, "from_the_nearest_Rh_site_A": 0.25, "Bader_charge_e": 0.87}, "emptiest_Rh_site_before_it_was_emptied": {"height_A": -0.9, "neighbours_A": {"N": [2.08]}, "next_atom_beyond_those_A": 2.64, "Voronoi_volume_A3": 14.3}, "nearest_atom_to_that_site_now_A": 2.22, "Sn_to_that_A": 2.51, "over_the_lowest_form_eV": {"r²SCAN": 1.34}}, {"form": "D", "Sn": {"height_A": -3.08, "neighbours_A": {"Rh": [2.68, 2.7, 2.7, 2.71, 2.72, 2.74, 2.76, 2.76, 2.78, 2.8, 2.8, 2.81]}, "next_atom_beyond_those_A": 3.62, "Voronoi_volume_A3": 14.6, "from_the_nearest_Rh_site_A": 0.11, "Bader_charge_e": 0.91}, "emptiest_Rh_site_before_it_was_emptied": {"height_A": -1.17, "neighbours_A": {"Si": [2.26], "Rh": [2.57, 2.58, 2.63, 2.64, 2.65, 2.67, 2.67, 2.68, 2.88]}, "next_atom_beyond_those_A": 3.03, "Voronoi_volume_A3": 13.5}, "nearest_atom_to_that_site_now_A": 2.06, "Sn_to_that_A": 3.6, "over_the_lowest_form_eV": {"r²SCAN": 1.69}}], "lowest_form_over_the_lowest_state_of_Sn_here_eV": {"r²SCAN": 0.38, "PBEsol": 0.49, "RPBE": 0.35}, "main_hops": [{"hop": 1, "between_forms": ["C", "B"], "atoms_that_move_A": [["Sn", 2.56]], "Sn_at_the_top": {"height_A": -1.92, "neighbours_A": {"Rh": [2.49, 2.55, 2.55, 2.55, 2.81, 2.82, 3.09, 3.09], "N": [2.99]}, "next_atom_beyond_those_A": 3.47, "Voronoi_volume_A3": 17.9, "Bader_charge_e": 0.95}, "top_over_its_two_ends_eV": {"r²SCAN": [0.75, 0.87]}, "top_over_the_lowest_form_eV": {"r²SCAN": 2.09}}, {"hop": 2, "between_forms": ["C", "D"], "atoms_that_move_A": [["Rh", 2.68]], "Rh_at_the_top": {"height_A": -0.6, "neighbours_A": {"N": [2.0]}, "next_atom_beyond_those_A": 2.47, "Voronoi_volume_A3": 16.4, "Bader_charge_e": 0.13}, "top_over_its_two_ends_eV": {"r²SCAN": [1.03, 0.68]}, "top_over_the_lowest_form_eV": {"r²SCAN": 2.37}}], "lowest_route_along_[-101]": {"hops_in_a_repeat": 32, "repeat_A": {"[-101]": 6.72, "[1-21]": 11.64}, "highest_hop": 2, "migration_barrier_eV": {"r²SCAN": 2.37, "PBEsol": 2.29, "RPBE": 2.23}}, "lowest_route_along_[1-21]": {"hops_in_a_repeat": 32, "repeat_A": {"[-101]": 6.72, "[1-21]": 11.64}, "highest_hop": 2, "migration_barrier_eV": {"r²SCAN": 2.37, "PBEsol": 2.29, "RPBE": 2.23}}}, {"defect": "Sn as an interstitial, or on a site beside an interstitial Rh atom", "searched": {"PET-MAD": {"starts": 268, "forms": 98, "paths": 930}, "r²SCAN": {"forms": 20, "paths": 14, "further_tops_looked_at": 16}}, "forms": [{"form": "A", "Sn": {"height_A": -1.03, "neighbours_A": {"Rh": [2.57, 2.58, 2.59, 2.71, 2.71, 2.74, 2.76, 2.8, 2.83], "N": [3.11, 3.18, 3.21, 3.24]}, "next_atom_beyond_those_A": 3.69, "Voronoi_volume_A3": 15.7, "from_the_nearest_Rh_site_A": 0.04, "Bader_charge_e": 0.9}, "Rh_atom_farthest_off_a_site": {"height_A": 0.99, "neighbours_A": {"N": [2.01, 2.17, 2.18]}, "next_atom_beyond_those_A": 2.44, "Voronoi_volume_A3": 13.9, "from_the_nearest_Rh_site_A": 2.41}, "Sn_to_that_A": 4.87, "host_atoms_well_off_their_sites": 2, "over_the_lowest_form_eV": {"r²SCAN": 0.0}}, {"form": "B", "Sn": {"height_A": -0.77, "neighbours_A": {"N": [2.18]}, "next_atom_beyond_those_A": 2.67, "Voronoi_volume_A3": 15.6, "from_the_nearest_Rh_site_A": 0.14, "Bader_charge_e": 1.07}, "Rh_atom_farthest_off_a_site": {"height_A": 1.2, "neighbours_A": {"N": [2.07, 2.25, 2.29], "Si": [2.32, 2.67], "Rh": [2.51]}, "next_atom_beyond_those_A": 2.79, "Voronoi_volume_A3": 14.4, "from_the_nearest_Rh_site_A": 2.2}, "Sn_to_that_A": 3.77, "host_atoms_well_off_their_sites": 1, "over_the_lowest_form_eV": {"r²SCAN": 0.77}}, {"form": "C", "Sn": {"height_A": 0.47, "neighbours_A": {"N": [2.09, 2.12]}, "next_atom_beyond_those_A": 2.35, "Voronoi_volume_A3": 12.6, "from_the_nearest_Rh_site_A": 1.71, "Bader_charge_e": 1.5}, "over_the_lowest_form_eV": {"r²SCAN": 3.86}}], "lowest_form_over_the_lowest_state_of_Sn_here_eV": {"r²SCAN": 0.53, "PBEsol": 0.49, "RPBE": 0.56}, "main_hops": [{"hop": 1, "between_forms": ["C", "C"], "atoms_that_move_A": [["Sn", 1.3]], "Sn_at_the_top": {"height_A": 0.47, "neighbours_A": {"N": [2.07, 2.09]}, "next_atom_beyond_those_A": 2.34, "Voronoi_volume_A3": 13.0, "Bader_charge_e": 1.49}, "top_over_its_two_ends_eV": {"r²SCAN": [0.02, 0.02]}, "top_over_the_lowest_form_eV": {"r²SCAN": 3.88}}, {"hop": 2, "between_forms": ["B", "C"], "atoms_that_move_A": [["Rh", 2.53], ["Rh", 2.34], ["Sn", 1.59]], "Sn_at_the_top": {"height_A": 0.36, "neighbours_A": {"N": [2.15, 2.16, 2.64], "Rh": [2.37, 2.48, 2.66]}, "next_atom_beyond_those_A": 2.7, "Voronoi_volume_A3": 13.1, "Bader_charge_e": 1.4}, "top_over_its_two_ends_eV": {"r²SCAN": [3.2, 0.11]}, "top_over_the_lowest_form_eV": {"r²SCAN": 3.97}}], "lowest_route_along_[-101]": {"hops_in_a_repeat": 23, "repeat_A": {"[-101]": 6.72, "[1-21]": 11.64}, "highest_hop": 2, "migration_barrier_eV": {"r²SCAN": 3.97, "PBEsol": 4.36, "RPBE": 3.6}}, "lowest_route_along_[1-21]": {"hops_in_a_repeat": 23, "repeat_A": {"[-101]": 6.72, "[1-21]": 11.64}, "highest_hop": 2, "migration_barrier_eV": {"r²SCAN": 3.97, "PBEsol": 4.36, "RPBE": 3.6}}}], "result": {"in the perfect crystal": {"carried_in_r²SCAN_by": "Sn in place of Rh, with one Rh vacancy", "activation_energy_eV": {"r²SCAN": 3.42, "PBEsol": 3.75, "RPBE": 3.17}}, "along [-101]": {"carried_in_r²SCAN_by": "Sn in place of Rh, with one Rh vacancy", "activation_energy_eV": {"r²SCAN": 2.75, "PBEsol": 2.78, "RPBE": 2.59}}, "along [1-21]": {"carried_in_r²SCAN_by": "Sn in place of Rh, with one Rh vacancy", "activation_energy_eV": {"r²SCAN": 2.75, "PBEsol": 2.78, "RPBE": 2.59}}, "segregation_energy_eV_negative_if_bound": {"r²SCAN": -0.56, "PBEsol": -0.68, "RPBE": -0.57}, "easiest_top_over_the_lowest_state_in_the_perfect_crystal_eV": {"r²SCAN": 2.19, "PBEsol": 2.1, "RPBE": 2.02}, "easiest_direction_less_the_perfect_crystal_eV": {"r²SCAN": -0.67, "PBEsol": -0.98, "RPBE": -0.58}, "agreement": "The methods agree on the sign. In r²SCAN, PBEsol and RPBE the activation energy is lower along the interface. They span 0.40 eV, or 41% of the largest.", "with_the_segregation_energy_counted": {"about": "That difference plus the segregation energy is the change in the activation energy of the flux of Sn, while it's dilute and in equilibrium with the perfect crystal. A strongly bound one soon fills its sites, and then gains less.", "easiest_direction_less_the_perfect_crystal_eV": {"r²SCAN": -1.23, "PBEsol": -1.66, "RPBE": -1.15}, "agreement": "The methods agree on the sign. In r²SCAN, PBEsol and RPBE that flux has a lower activation energy along the interface. They span 0.51 eV, or 31% of the largest."}, "log10_rates": {"about": "The common logarithm of (kT/h) exp(−E/kT), per second, with that activation energy as E. The prefactor is assumed, and entropies and correlation are left out, so it may be off by a few powers of ten.", "at_100_C": {"easiest direction": {"r²SCAN": -24.3, "PBEsol": -24.7, "RPBE": -22.1, "spread": 2.6}, "perfect crystal": {"r²SCAN": -33.3, "PBEsol": -37.8, "RPBE": -29.9, "spread": 7.9}}, "at_400_C": {"easiest direction": {"r²SCAN": -7.4, "PBEsol": -7.7, "RPBE": -6.2, "spread": 1.5}, "perfect crystal": {"r²SCAN": -12.5, "PBEsol": -14.9, "RPBE": -10.6, "spread": 4.3}}}}, "structures": {"of": "Sn in place of Rh, with one Rh vacancy, at the interface, relaxed in r²SCAN", "cell_A": [[13.4368, 0.0, 0.0], [-6.7184, 11.6366, 0.0], [0.0, 0.0, 22.7301]], "interface_at_z_A": 11.37, "symbols": "Si Si Si N N N N Si Si Si N N N N Si Si Si N N N N Si Si Si N N N N Si Si Si N N N N Si Si Si N N N N Rh Rh Rh Rh Rh Rh Rh Rh Rh Rh Rh Rh Rh Rh Rh Rh Rh Rh Rh Rh Rh Rh Rh Rh Rh Si Si Si N N N N Si Si Si N N N N Si Si Si N N N N Si Si Si N N N N Si Si Si N N N N Si Si Si N N N N Si Si Si N N N N Si Si Si N N N N Si Si Si N N N N Si Si Si N N N N Si Si Si N N N N Si Si Si N N N N Si Si Si N N N N Si Si Si N N N N Si Si Si N N N N Si Si Si N N N N Si Si Si N N N N Si Si Si N N N N Rh Rh Rh Rh Rh Rh Rh Rh Rh Rh Rh Rh Rh Rh Rh Rh Rh Rh Rh Rh Rh Rh Rh Rh Rh Rh Rh Rh Rh Rh Rh Rh Rh Rh Rh Rh Rh Rh Rh Rh Rh Rh Rh Rh Rh Rh Rh Rh Rh Rh Rh Rh Rh Rh Rh Rh Rh Rh Rh Rh Rh Rh Rh Rh Rh Rh Rh Rh Rh Rh Rh Rh Rh Rh Rh Rh Rh Rh Rh Rh Rh Rh Rh Rh Rh Rh Rh Rh Rh Rh Rh Rh Rh Rh Rh Rh Rh Rh Sn", "lowest_form_A": [[5.54, 6.32, 21.01], [5.15, 9.35, 21.0], [2.75, 7.55, 20.96], [4.5, 7.74, 21.07], [11.21, 1.06, 20.9], [6.91, 1.42, 20.9], [2.03, 9.16, 20.9], [-1.2, 10.26, 21.0], [5.16, 1.6, 20.96], [-4.02, 11.43, 21.01], [-2.27, 11.63, 21.07], [4.49, 4.95, 20.89], [0.19, 5.29, 20.89], [2.04, 1.4, 20.89], [-1.2, 2.49, 20.96], [-1.53, 5.52, 21.01], [9.48, 3.67, 21.0], [-2.23, 3.91, 21.07], [-2.25, 8.87, 20.9], [6.88, 9.14, 20.9], [8.8, 5.27, 20.9], [7.87, 1.4, 22.33], [1.57, 10.0, 22.33], [10.71, 0.25, 22.33], [8.96, 0.0, 22.29], [2.17, 6.68, 22.28], [6.59, 6.1, 22.42], [4.6, 10.22, 22.42], [1.18, 5.32, 22.3], [1.52, 2.25, 22.3], [4.01, 4.08, 22.3], [2.24, 3.88, 22.2], [-4.73, 10.64, 22.42], [-0.17, 10.3, 22.42], [4.7, 2.54, 22.28], [7.78, 9.15, 22.37], [8.34, 6.04, 22.37], [-2.68, 8.09, 22.37], [-4.48, 7.76, 22.28], [9.01, 2.75, 22.42], [-0.16, 2.42, 22.28], [-1.86, 6.54, 22.42], [-5.71, 11.63, 1.37], [-0.47, 2.35, 1.54], [-1.8, 4.59, 1.66], [-3.11, 6.84, 1.65], [-4.36, 9.4, 1.65], [3.65, 0.03, 1.66], [2.27, 2.32, 1.72], [0.87, 4.64, 1.72], [-0.51, 6.89, 1.37], [-1.77, 9.26, 1.48], [-0.43, 11.61, 1.4], [4.92, 2.31, 1.54], [3.58, 4.69, 1.72], [2.26, 6.99, 1.54], [0.9, 9.22, 1.62], [8.96, 0.0, 1.68], [7.53, 2.38, 1.62], [6.22, 4.76, 1.37], [4.87, 7.02, 1.66], [3.6, 9.34, 1.4], [11.73, 0.05, 1.62], [10.27, 2.33, 1.4], [8.9, 4.66, 1.48], [7.47, 7.04, 1.65], [6.3, 9.36, 1.48], [5.61, 6.37, 12.33], [5.21, 9.51, 12.32], [2.82, 7.52, 12.36], [4.59, 7.84, 12.38], [11.23, 1.24, 12.4], [6.78, 1.44, 12.38], [2.15, 9.09, 12.38], [-1.2, 10.27, 12.31], [5.12, 1.8, 12.3], [-4.05, 11.52, 12.28], [-2.28, 11.75, 12.24], [4.49, 5.03, 12.32], [0.12, 5.29, 12.27], [1.9, 1.4, 12.34], [-1.22, 2.63, 12.39], [-1.6, 5.6, 12.32], [9.28, 3.77, 12.34], [11.06, 3.99, 12.39], [-2.21, 8.86, 12.31], [6.95, 9.34, 12.25], [8.68, 5.37, 12.33], [7.87, 1.43, 13.67], [1.55, 10.05, 13.65], [10.69, 0.28, 13.68], [8.95, 0.04, 13.6], [2.24, 6.69, 13.77], [6.51, 6.39, 13.8], [4.71, 10.32, 13.76], [1.17, 5.3, 13.68], [1.49, 2.3, 13.71], [3.94, 4.14, 13.72], [2.21, 3.91, 13.6], [-4.46, 10.64, 13.74], [-0.21, 10.24, 13.72], [4.63, 2.55, 13.79], [7.94, 9.26, 13.68], [8.24, 6.24, 13.73], [-2.75, 8.01, 13.71], [-4.49, 7.84, 13.66], [8.86, 2.88, 13.75], [-0.22, 2.58, 13.81], [-2.04, 6.42, 13.78], [5.5, 6.39, 15.21], [5.19, 9.42, 15.17], [2.71, 7.61, 15.18], [4.46, 7.81, 15.16], [11.18, 1.08, 15.18], [6.92, 1.46, 15.16], [1.99, 9.21, 15.15], [-1.2, 10.26, 15.17], [5.18, 1.65, 15.17], [-3.99, 11.5, 15.18], [4.48, 0.04, 15.14], [4.46, 4.96, 15.18], [0.2, 5.35, 15.15], [1.98, 1.45, 15.16], [-1.23, 2.51, 15.21], [-1.55, 5.53, 15.19], [9.41, 3.73, 15.18], [11.16, 3.92, 15.17], [-2.23, 8.83, 15.17], [6.94, 9.25, 15.14], [8.72, 5.35, 15.17], [7.91, 1.44, 16.59], [1.52, 10.06, 16.59], [10.69, 0.22, 16.6], [8.95, 0.03, 16.59], [2.21, 6.76, 16.62], [6.48, 6.36, 16.64], [4.71, 10.25, 16.63], [1.19, 5.33, 16.59], [1.51, 2.3, 16.61], [3.98, 4.1, 16.61], [2.22, 3.91, 16.59], [-4.49, 10.64, 16.62], [-0.23, 10.23, 16.62], [4.7, 2.5, 16.62], [7.91, 9.21, 16.59], [8.24, 6.18, 16.62], [-2.74, 7.98, 16.61], [-4.49, 7.79, 16.6], [8.93, 2.88, 16.62], [-0.24, 2.48, 16.63], [-2.02, 6.38, 16.64], [5.52, 6.36, 18.09], [5.18, 9.39, 18.07], [2.72, 7.59, 18.06], [4.47, 7.78, 18.09], [11.2, 1.05, 18.05], [6.94, 1.46, 18.04], [1.99, 9.19, 18.04], [-1.21, 10.24, 18.07], [5.18, 1.63, 18.06], [-4.0, 11.46, 18.08], [4.47, 0.02, 18.08], [4.49, 4.93, 18.05], [0.21, 5.34, 18.04], [1.99, 1.43, 18.04], [-1.21, 2.48, 18.07], [-1.54, 5.52, 18.08], [9.44, 3.71, 18.07], [-2.25, 3.9, 18.09], [-2.23, 8.81, 18.06], [6.93, 9.22, 18.04], [8.72, 5.31, 18.05], [7.92, 1.43, 19.48], [1.52, 10.04, 19.48], [10.7, 0.19, 19.48], [8.95, 0.01, 19.51], [2.23, 6.74, 19.49], [6.51, 6.33, 19.54], [4.7, 10.22, 19.53], [1.2, 5.32, 19.47], [1.52, 2.28, 19.48], [3.99, 4.07, 19.48], [2.23, 3.89, 19.49], [-4.51, 10.61, 19.53], [-0.23, 10.23, 19.52], [4.7, 2.47, 19.5], [7.9, 9.18, 19.49], [8.26, 6.16, 19.5], [-2.74, 7.97, 19.49], [-4.48, 7.77, 19.51], [8.96, 2.85, 19.52], [-0.23, 2.46, 19.5], [-2.01, 6.37, 19.54], [-4.47, 10.86, 3.79], [0.88, 1.52, 3.76], [-0.46, 3.82, 3.83], [-1.77, 6.17, 3.79], [-3.1, 8.5, 3.75], [-1.77, 10.85, 3.8], [3.63, 1.54, 3.82], [2.25, 3.86, 3.88], [0.89, 6.21, 3.76], [-0.44, 8.5, 3.8], [0.89, 10.84, 3.8], [6.29, 1.52, 3.69], [4.96, 3.86, 3.76], [3.56, 6.23, 3.82], [2.26, 8.54, 3.69], [3.6, 10.84, 3.8], [8.96, 1.55, 3.8], [7.6, 3.86, 3.82], [6.25, 6.19, 3.8], [4.91, 8.54, 3.8], [6.28, 10.85, 3.82], [11.62, 1.54, 3.69], [10.3, 3.84, 3.8], [8.93, 6.16, 3.75], [7.61, 8.56, 3.75], [-3.13, 10.04, 5.95], [2.23, 0.75, 5.92], [0.89, 3.08, 6.03], [-0.43, 5.42, 5.95], [-1.78, 7.72, 5.96], [-0.45, 10.06, 5.98], [4.95, 0.76, 5.97], [3.6, 3.05, 6.02], [2.26, 5.42, 6.02], [0.91, 7.74, 5.98], [2.24, 10.06, 5.96], [7.64, 0.76, 5.95], [6.28, 3.06, 5.99], [4.94, 5.39, 5.94], [3.57, 7.74, 5.99], [4.94, 10.05, 6.0], [10.32, 0.74, 5.95], [8.98, 3.09, 5.99], [7.62, 5.4, 5.97], [6.28, 7.74, 5.96], [-5.81, 10.06, 5.97], [12.99, 0.76, 5.99], [11.66, 3.05, 6.0], [10.3, 5.4, 5.96], [-4.48, 7.72, 5.88], [-1.82, 9.3, 8.17], [3.55, -0.02, 8.08], [2.26, 2.24, 8.16], [0.92, 4.63, 8.17], [-0.42, 6.97, 8.14], [0.86, 9.28, 8.17], [6.3, 0.01, 8.14], [4.95, 2.29, 8.25], [3.62, 4.61, 8.15], [2.25, 6.92, 8.28], [3.56, 9.25, 8.16], [8.99, -0.03, 8.13], [7.68, 2.33, 8.17], [6.28, 4.58, 8.15], [4.93, 6.9, 8.1], [6.28, 9.24, 8.18], [4.96, 11.55, 8.22], [10.37, 2.28, 8.16], [9.01, 4.64, 8.18], [7.65, 6.96, 8.14], [-4.47, 9.22, 8.12], [0.89, -0.03, 8.15], [-0.4, 2.3, 8.29], [-1.73, 4.64, 8.1], [-3.17, 6.97, 8.13], [-0.5, 8.57, 10.41], [-1.84, 11.06, 10.23], [0.8, 6.24, 10.5], [2.13, 8.56, 10.36], [0.88, 10.85, 10.31], [6.49, 1.54, 10.33], [5.0, 3.74, 10.67], [3.48, 5.99, 10.56], [4.82, 8.34, 10.29], [3.6, 10.76, 10.36], [9.07, 1.5, 10.32], [7.72, 3.83, 10.4], [6.33, 6.13, 10.2], [7.61, 8.44, 10.46], [6.3, 10.72, 10.51], [11.67, 1.38, 10.38], [10.5, 3.82, 10.31], [8.99, 6.19, 10.47], [-3.14, 8.55, 10.48], [-4.5, 10.75, 10.17], [0.97, 1.38, 10.47], [-0.23, 3.83, 10.56], [-1.82, 6.25, 10.17], [2.41, 3.57, 10.45]], "top_of_the_easiest_route_A": [[5.54, 6.32, 21.01], [5.15, 9.35, 21.0], [2.75, 7.55, 20.96], [4.5, 7.74, 21.07], [11.21, 1.06, 20.9], [6.91, 1.42, 20.9], [2.03, 9.16, 20.9], [-1.2, 10.26, 21.0], [5.16, 1.6, 20.96], [-4.02, 11.43, 21.01], [-2.27, 11.63, 21.07], [4.49, 4.95, 20.89], [0.19, 5.29, 20.89], [2.04, 1.4, 20.89], [-1.2, 2.49, 20.96], [-1.53, 5.52, 21.01], [9.48, 3.67, 21.0], [-2.23, 3.91, 21.07], [-2.25, 8.87, 20.9], [6.88, 9.14, 20.9], [8.8, 5.27, 20.9], [7.87, 1.4, 22.33], [1.57, 10.0, 22.33], [10.71, 0.25, 22.33], [8.96, 0.0, 22.29], [2.17, 6.68, 22.28], [6.59, 6.1, 22.42], [4.6, 10.22, 22.42], [1.18, 5.32, 22.3], [1.52, 2.25, 22.3], [4.01, 4.08, 22.3], [2.24, 3.88, 22.2], [-4.73, 10.64, 22.42], [-0.17, 10.3, 22.42], [4.7, 2.54, 22.28], [7.78, 9.15, 22.37], [8.34, 6.04, 22.37], [-2.68, 8.09, 22.37], [-4.48, 7.76, 22.28], [9.01, 2.75, 22.42], [-0.16, 2.42, 22.28], [-1.86, 6.54, 22.42], [-5.71, 11.63, 1.37], [-0.47, 2.35, 1.54], [-1.8, 4.59, 1.66], [-3.11, 6.84, 1.65], [-4.36, 9.4, 1.65], [3.65, 0.03, 1.66], [2.27, 2.32, 1.72], [0.87, 4.64, 1.72], [-0.51, 6.89, 1.37], [-1.77, 9.26, 1.48], [-0.43, 11.61, 1.4], [4.92, 2.31, 1.54], [3.58, 4.69, 1.72], [2.26, 6.99, 1.54], [0.9, 9.22, 1.62], [8.96, 0.0, 1.68], [7.53, 2.38, 1.62], [6.22, 4.76, 1.37], [4.87, 7.02, 1.66], [3.6, 9.34, 1.4], [11.73, 0.05, 1.62], [10.27, 2.33, 1.4], [8.9, 4.66, 1.48], [7.47, 7.04, 1.65], [6.3, 9.36, 1.48], [5.58, 6.37, 12.31], [5.22, 9.53, 12.31], [2.82, 7.55, 12.36], [4.59, 7.86, 12.38], [11.17, 1.33, 12.39], [6.74, 1.45, 12.4], [2.15, 9.12, 12.38], [-1.15, 10.11, 12.36], [5.05, 1.61, 12.37], [-4.03, 11.39, 12.32], [-2.25, 11.54, 12.42], [4.47, 5.03, 12.27], [-0.01, 5.4, 12.17], [2.05, 1.38, 12.28], [-1.25, 2.7, 12.37], [-1.75, 5.77, 12.2], [9.28, 3.75, 12.32], [11.03, 4.09, 12.32], [-2.18, 8.77, 12.45], [6.95, 9.34, 12.26], [8.59, 5.32, 12.29], [7.86, 1.43, 13.68], [1.57, 10.05, 13.68], [10.68, 0.3, 13.67], [8.94, 0.05, 13.61], [2.2, 6.7, 13.74], [6.48, 6.37, 13.79], [4.71, 10.35, 13.74], [1.09, 5.34, 13.6], [1.51, 2.32, 13.65], [3.9, 4.14, 13.66], [2.16, 3.94, 13.51], [-4.5, 10.61, 13.79], [-0.18, 10.21, 13.78], [4.57, 2.52, 13.78], [7.9, 9.23, 13.7], [8.2, 6.2, 13.72], [-2.8, 7.98, 13.81], [-4.53, 7.8, 13.69], [8.86, 2.87, 13.75], [-0.22, 2.57, 13.76], [-2.11, 6.4, 13.8], [5.47, 6.37, 15.19], [5.16, 9.42, 15.17], [2.69, 7.6, 15.17], [4.44, 7.8, 15.14], [11.18, 1.08, 15.17], [6.91, 1.46, 15.17], [2.01, 9.21, 15.16], [-1.21, 10.25, 15.2], [5.16, 1.65, 15.18], [-4.01, 11.49, 15.19], [4.46, 0.04, 15.16], [4.43, 4.95, 15.14], [0.18, 5.35, 15.11], [1.97, 1.46, 15.13], [-1.23, 2.49, 15.18], [-1.57, 5.51, 15.17], [9.41, 3.72, 15.18], [11.16, 3.9, 15.15], [-2.26, 8.83, 15.23], [6.91, 9.22, 15.16], [8.7, 5.32, 15.16], [7.9, 1.44, 16.6], [1.52, 10.06, 16.6], [10.68, 0.22, 16.6], [8.94, 0.03, 16.59], [2.19, 6.75, 16.6], [6.46, 6.34, 16.63], [4.69, 10.25, 16.62], [1.17, 5.32, 16.56], [1.5, 2.29, 16.58], [3.96, 4.1, 16.59], [2.21, 3.9, 16.56], [-4.52, 10.64, 16.63], [-0.23, 10.23, 16.64], [4.69, 2.5, 16.63], [7.9, 9.2, 16.6], [8.22, 6.17, 16.61], [-2.75, 7.97, 16.64], [-4.5, 7.78, 16.61], [8.92, 2.87, 16.62], [-0.24, 2.47, 16.62], [-2.03, 6.36, 16.64], [5.5, 6.35, 18.09], [5.17, 9.38, 18.07], [2.71, 7.58, 18.05], [4.46, 7.77, 18.08], [11.2, 1.04, 18.05], [6.93, 1.46, 18.05], [1.99, 9.19, 18.04], [-1.21, 10.24, 18.08], [5.17, 1.63, 18.06], [-4.01, 11.46, 18.08], [4.46, 0.02, 18.09], [4.47, 4.92, 18.04], [0.2, 5.34, 18.02], [1.99, 1.43, 18.03], [-1.22, 2.48, 18.06], [-1.55, 5.5, 18.08], [9.44, 3.7, 18.07], [-2.26, 3.9, 18.09], [-2.24, 8.8, 18.08], [6.92, 9.21, 18.05], [8.7, 5.3, 18.05], [7.92, 1.43, 19.48], [1.52, 10.04, 19.48], [10.7, 0.19, 19.48], [8.95, 0.01, 19.51], [2.22, 6.74, 19.49], [6.5, 6.32, 19.53], [4.69, 10.22, 19.53], [1.19, 5.31, 19.46], [1.52, 2.28, 19.48], [3.98, 4.07, 19.48], [2.23, 3.89, 19.48], [-4.51, 10.61, 19.53], [-0.23, 10.23, 19.53], [4.7, 2.47, 19.5], [7.9, 9.18, 19.49], [8.25, 6.15, 19.5], [-2.74, 7.96, 19.5], [-4.49, 7.76, 19.52], [8.96, 2.85, 19.52], [-0.23, 2.46, 19.49], [-2.01, 6.36, 19.54], [-4.47, 10.88, 3.78], [0.89, 1.52, 3.76], [-0.46, 3.82, 3.83], [-1.77, 6.17, 3.79], [-3.09, 8.51, 3.75], [-1.76, 10.86, 3.8], [3.64, 1.54, 3.82], [2.25, 3.86, 3.88], [0.89, 6.21, 3.76], [-0.44, 8.5, 3.8], [0.9, 10.84, 3.79], [6.3, 1.52, 3.69], [4.96, 3.87, 3.76], [3.57, 6.23, 3.83], [2.25, 8.54, 3.7], [3.61, 10.84, 3.8], [8.97, 1.55, 3.79], [7.62, 3.87, 3.81], [6.26, 6.19, 3.79], [4.92, 8.54, 3.8], [6.3, 10.85, 3.82], [11.64, 1.54, 3.71], [10.31, 3.84, 3.8], [8.94, 6.17, 3.75], [7.64, 8.55, 3.76], [-3.12, 10.06, 5.94], [2.24, 0.77, 5.95], [0.89, 3.08, 6.01], [-0.42, 5.41, 5.96], [-1.77, 7.71, 5.98], [-0.44, 10.06, 5.97], [4.97, 0.76, 5.99], [3.61, 3.06, 6.02], [2.27, 5.43, 6.01], [0.91, 7.74, 5.99], [2.24, 10.06, 5.96], [7.64, 0.77, 5.96], [6.29, 3.06, 5.98], [4.94, 5.39, 5.95], [3.59, 7.76, 5.98], [4.96, 10.06, 5.99], [10.33, 0.74, 5.96], [8.98, 3.08, 5.99], [7.62, 5.4, 5.97], [6.3, 7.74, 5.96], [-5.79, 10.07, 5.98], [13.0, 0.75, 5.99], [11.66, 3.05, 5.99], [10.32, 5.39, 5.96], [-4.44, 7.72, 5.91], [3.57, 0.03, 8.12], [2.23, 2.32, 8.17], [0.93, 4.63, 8.17], [-0.42, 6.91, 8.18], [0.9, 9.29, 8.16], [6.31, 0.03, 8.17], [4.94, 2.32, 8.27], [3.61, 4.62, 8.16], [2.26, 6.95, 8.26], [3.6, 9.27, 8.15], [8.99, -0.02, 8.14], [7.68, 2.35, 8.2], [6.29, 4.6, 8.13], [4.94, 6.92, 8.09], [6.28, 9.24, 8.18], [4.98, 11.57, 8.22], [10.36, 2.28, 8.16], [9.0, 4.62, 8.17], [7.68, 6.97, 8.14], [-4.5, 9.22, 8.12], [0.91, -0.02, 8.15], [-0.41, 2.29, 8.28], [-1.72, 4.66, 8.13], [-3.14, 6.9, 8.21], [-0.38, 8.57, 10.47], [-1.79, 11.06, 10.36], [3.57, 1.69, 10.49], [2.26, 3.87, 10.31], [0.83, 6.2, 10.41], [2.19, 8.58, 10.34], [0.92, 10.87, 10.31], [6.44, 1.59, 10.37], [4.99, 3.92, 10.53], [3.49, 6.09, 10.52], [4.86, 8.38, 10.29], [3.64, 10.79, 10.35], [9.05, 1.52, 10.33], [7.69, 3.86, 10.47], [6.35, 6.17, 10.2], [7.66, 8.46, 10.49], [6.34, 10.75, 10.48], [11.68, 1.4, 10.39], [10.49, 3.87, 10.26], [8.96, 6.12, 10.4], [-4.44, 10.74, 10.2], [0.97, 1.44, 10.48], [-0.29, 3.82, 10.5], [-2.89, 7.98, 10.76], [-1.83, 9.25, 8.36]]}, "run_times": ["search for forms and paths on the learned potential PET-MAD, 34 runs (107 to 294 atoms): 3 to 4,164 s each on 8 vCPUs (AMD EPYC, AMD EPYC 9755, Intel Xeon).", "search for forms and paths on the learned potential PET-MAD, 3 runs (292 to 294 atoms): 160 to 18,601 s each on 16 vCPUs (AMD EPYC 9755, Intel Xeon).", "force constants on the learned potential PET-MAD, from which DFT's optimiser starts, 35 runs (292 to 294 atoms): 85 to 1,080 s each on 8 vCPUs (AMD EPYC, AMD EPYC 9755, Intel Xeon).", "r²SCAN relaxations of forms, paths and saddles in the DFT code, 43 runs (292 to 294 atoms): 13 to 247 s each on one H100.", "r²SCAN single point, with a search for lower electronic states, in the DFT code, 19 runs (107 to 294 atoms): 36 to 124 s each on one H100.", "PBEsol stresses of the perfect crystal, for its lattice, in the DFT code (1 atoms): 6 s on 16 vCPUs (AMD EPYC).", "PBEsol single point, with a search for lower electronic states, in the DFT code, 9 runs (107 to 294 atoms): 22 to 56 s each on one H100.", "RPBE stresses of the perfect crystal, for its lattice, in the DFT code (1 atoms): 5 s on 16 vCPUs (AMD EPYC).", "RPBE single point, with a search for lower electronic states, in the DFT code, 9 runs (107 to 294 atoms): 26 to 62 s each on one H100.", "r²SCAN single point, with a search for lower electronic states, in the DFT code (293 atoms): 112 s on one H200.", "PBEsol single point, with a search for lower electronic states, in the DFT code, 2 runs (108 to 293 atoms): 21 to 47 s each on one H200.", "RPBE single point, with a search for lower electronic states, in the DFT code, 2 runs (108 to 293 atoms): 22 to 56 s each on one H200.", "r²SCAN relaxations of forms, paths and saddles in the DFT code, 5 runs (107 to 108 atoms): 280 to 812 s each on 8 vCPUs (AMD EPYC 9755, Intel Xeon, Intel Xeon 6975P-C)."]}